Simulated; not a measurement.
{"formula": "La4RhAg3", "space_group": "P4/mmm", "property": "optical response and colour of a metal", "method": {"name": "r²SCAN", "program": "dft", "known_error": "In our tests on 21 metals, its reflectance near 633 nm missed the measured one by 4 percentage points in the median, but by 19 to 28 in copper, TiN and AuAl₂, and in an earlier test by 38 in VN."}, "notes": ["The spectrum is that of independent particles, without local fields or spin–orbit coupling. The free electrons' damping isn't calculated, but taken as 0.1 eV. The transitions between bands are smeared by 0.1 eV, and their lifetimes, which would smooth peaks and dips, are left out.", "A reflectance is a flat surface's at normal incidence, and the colour is that of its mirror reflection in daylight. They and ε are means over polarisations. The film is free-standing and has that mean ε, and the sunlight is AM1.5G. The sphere is far smaller than the wavelength, and a value for a range is a mean over photon energy. The dip is the lowest clear local minimum from 390 to 750 nm, and its place is only rough.", "r²SCAN puts the filled d bands of Ag too high, so any transitions from them begin too low, in a true metal by some tenths of an eV. r²SCAN misplaces the f levels of La, so the transitions from or to them are unreliable.", "The lowest plasmon is taken as the first energy at which ε₁ rises through zero with an ε₂ under 2, or under 5 if that zero is sharp. The strongest peak of energy loss can lie far higher. Over 8 eV ε₁ often grazes zero, so the plasmon can be many eV wide, and another zero could have counted. Its energy hasn't been tested against measurement."], "structure": {"cell": {"a": 3.718, "c": 15.286}, "sites": [["La", "2g", 0, 0, 0.109], ["La", "2g", 0, 0, 0.3704], ["Rh", "1c", 0.5, 0.5, 0], ["Ag", "1d", 0.5, 0.5, 0.5], ["Ag", "2h", 0.5, 0.5, 0.2437]], "relaxed_in": "r²SCAN", "starting_structure": "a calculated one from the Alexandria database"}, "values": {"unscreened_plasma_energy_of_free_electrons_eV": 3.99, "least_unscreened_plasma_energy_over_polarisations_eV": 3.85, "polarisation_of_plasmon_and_onset": "none, as they are those of the mean ε", "lowest_plasmon_eV": 10.82, "interband_onset_eV": null, "reflectance_percent": {"450 nm": 46, "550 nm": 53, "633 nm": 45, "650 nm": 45}, "permittivity_at_633_nm": {"ε1": 1.8, "ε2": 13}, "dip_in_reflectance": {"wavelength_nm": 640, "reflectance_percent": 45}, "interband_ε2": {"0.5 eV": 89, "0.75 eV": 41, "1 eV": 22, "1.25 eV": 14, "1.5 eV": 13, "2 eV": 13, "3 eV": 10, "5 eV": 6.1}, "colour_CIELAB": {"L*": 76, "a*": -7, "b*": 3, "C*": 8}, "sunlight_absorbed_by_an_opaque_piece_percent": 42, "daylight_through_a_10_nm_film_percent": 29, "width_of_hyperbolic_range_eV": 0.0, "absorption_of_a_small_sphere_in_water_um2_per_um3": {"400 to 700 nm": 21, "700 to 1350 nm": 8.5}, "mean_interband_ε2_from_800_to_2500_nm": 30}, "ground_state": {"method": "r²SCAN", "program": "dft", "energy_above_hull_meV_per_atom": 46, "magnetic_order": "none"}, "notes_on_the_results": {"notes": ["The free electrons' plasma energy is 3.99 eV (4.1 across c and 3.8 along c). The mean ε₁ first rises through zero at 1.83 eV, but with an ε₂ of 12 that is too damped to count as a plasmon. The lowest zero that is sharp, or has little loss, is the plasmon at 10.82 eV.", "Up to 8 eV, the mean ε₂ of the transitions between bands has a local peak of 17 at 2.2 eV. It is already over 1 at 0.3 eV, the lowest energy that is looked at, so no onset is given. A clear window, in which it stays under 1 just above the plasmon, is looked for only where the plasmon lies under 5 eV.", "At 633 nm, depending on the polarisation, it reflects 44% across c and 46% along c, a contrast of 2 points.", "Between 0.5 and 5 eV, a small sphere of it in water absorbs with its most prominent peak at 1.80 eV, where its cross-section for each volume is 15 μm² per μm³ and ε is −2.0 + 11i for the polarisation that absorbs most. By 5 eV that cross-section has risen further, to 68. The sphere's plasmon needs ε₁ near −3.5 and a small ε₂.", "From 1.67 eV to 1.91 eV, ε₁ is negative for one polarisation and positive for another, and that is the widest of several such stretches. But to count as hyperbolic it has to be larger in size than ε₂ in both, and no such range is 0.05 eV wide. Within that stretch it comes nearest at 1.80 eV, where ε is −2.0 + 11i across c and 2.5 + 13i along c."]}, "run_times": {"this_property": ["r²SCAN single point with independent-particle optics (8 atoms, 256 k-points, 128-point k-mesh for the optics, 174 bands, k·p interpolation between the k-points): 86 s on 4 vCPUs (AMD EPYC)."]}}